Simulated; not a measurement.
{"formula": "Ca2Pd3ZnAs4", "space_group": "P-4m2", "property": "optical response and colour of a metal", "method": {"name": "r²SCAN", "program": "dft", "known_error": "In our tests on 21 metals, its reflectance near 633 nm missed the measured one by 4 percentage points in the median, but by 19 to 28 in copper, TiN and AuAl₂, and in an earlier test by 38 in VN."}, "notes": ["The spectrum is that of independent particles, without local fields or spin–orbit coupling. The free electrons' damping isn't calculated, but taken as 0.1 eV. The transitions between bands are smeared by 0.1 eV, and their lifetimes, which would smooth peaks and dips, are left out.", "A reflectance is a flat surface's at normal incidence, and the colour is that of its mirror reflection in daylight. They and ε are means over polarisations. The film is free-standing and has that mean ε, and the sunlight is AM1.5G. The sphere is far smaller than the wavelength, and a value for a range is a mean over photon energy. The dip is the lowest clear local minimum from 390 to 750 nm, and its place is only rough.", "The lowest plasmon is taken as the first energy at which ε₁ rises through zero with an ε₂ under 2, or under 5 if that zero is sharp. The strongest peak of energy loss can lie far higher. Over 8 eV ε₁ often grazes zero, so the plasmon can be many eV wide, and another zero could have counted. Its energy hasn't been tested against measurement."], "values": {"unscreened_plasma_energy_of_free_electrons_eV": 3.56, "least_unscreened_plasma_energy_over_polarisations_eV": 2.88, "polarisation_of_plasmon_and_onset": "across c", "lowest_plasmon_eV": 15.05, "interband_onset_eV": null, "reflectance_percent": {"450 nm": 34, "550 nm": 35, "633 nm": 43, "650 nm": 48}, "permittivity_at_633_nm": {"ε1": -1.5, "ε2": 7.3}, "dip_in_reflectance": {"wavelength_nm": 480, "reflectance_percent": 32}, "interband_ε2": {"0.5 eV": 63, "0.75 eV": 40, "1 eV": 22, "1.25 eV": 20, "1.5 eV": 15, "2 eV": 7.1, "3 eV": 9.4, "5 eV": 8.0}, "plasmonic_quality_−ε1/ε2_at_633_nm": 0.21, "colour_CIELAB": {"L*": 67, "a*": 5, "b*": 3, "C*": 6}, "sunlight_absorbed_by_an_opaque_piece_percent": 46, "daylight_through_a_10_nm_film_percent": 48, "width_of_hyperbolic_range_eV": 0.0, "absorption_of_a_small_sphere_in_water_um2_per_um3": {"400 to 700 nm": 22, "700 to 1350 nm": 8.2}, "mean_interband_ε2_from_800_to_2500_nm": 30}, "structure": {"cell": {"a": 4.24, "c": 10.66}, "sites": [["Ca", "2g", 0, 0.5, 0.2509], ["Pd", "1a", 0, 0, 0], ["Pd", "2g", 0, 0.5, 0.6306], ["Zn", "1b", 0.5, 0.5, 0], ["As", "1c", 0.5, 0.5, 0.5], ["As", "1d", 0, 0, 0.5], ["As", "2g", 0, 0.5, 0.8609]], "relaxed_in": "r²SCAN", "starting_structure": "a calculated one from the Alexandria database"}, "ground_state": {"method": "r²SCAN", "program": "dft", "energy_above_hull_meV_per_atom": 74, "magnetic_order": "none"}, "notes_on_the_results": {"notes": ["The free electrons' plasma energy is 3.56 eV (3.9 across c and 2.9 along c). The plasmon is given for light polarised across c, where the crystal conducts best. That polarisation's ε₁ first rises through zero at 2.17 eV, but with an ε₂ of 7.3 that is too damped to count as a plasmon. The lowest zero that is sharp, or has little loss, is the plasmon at 15.05 eV.", "Up to 8 eV, the mean ε₂ of the transitions between bands has local peaks of 10 at 3.4 eV and 7.6 at 6.8 eV. For light polarised across c, the ε₂ of the transitions between bands is already over 1 at 0.3 eV, the lowest energy that is looked at, so no onset is given. A clear window, in which it stays under 1 just above the plasmon, is looked for only where the plasmon lies under 5 eV.", "At 633 nm, by axis, ε is −2.8 + 7.1i across c and 0.95 + 7.9i along c. Depending on the polarisation, it reflects 47% across c and 36% along c, a contrast of 11 points.", "Between 0.5 and 5 eV, a small sphere of it in water absorbs with its most prominent peak at 1.96 eV, where its cross-section for each volume is 26 μm² per μm³ and ε is −2.7 + 7.1i for the polarisation that absorbs most. By 5 eV that cross-section has risen further, to 51. The sphere's plasmon needs ε₁ near −3.5 and a small ε₂.", "From 5.08 eV to 5.43 eV, ε₁ is negative for one polarisation and positive for another, and that is the widest of several such stretches. But to count as hyperbolic it has to be larger in size than ε₂ in both, and no such range is 0.05 eV wide. Within that stretch it comes nearest at 5.36 eV, where ε is 1.1 + 9.1i across c and −0.91 + 7.8i along c."]}, "run_times": {"this_property": ["r²SCAN single point with independent-particle optics (10 atoms, 300 k-points, 75-point k-mesh for the optics, 155 bands, k·p interpolation between the k-points): 1.9 min on 4 vCPUs (AMD EPYC)."]}}